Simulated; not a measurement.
{"material": "amorphous SiO₂/largely crystalline HfO₂ with an oxide layer of 50% Pb and 50% Sr", "family": "dipole layers between amorphous silica and largely crystalline hafnia", "design": {"dopant": "Sr", "codopant": "Pb", "share": 50}, "added_cations_1e14_per_cm2": {"Pb": 3.63, "Sr": 3.63}, "method": "Learned potentials made this structure. NEP89 quenched the two films, and PET-MAD relaxed them, and then, with every mass set to 25 u, melted the middle of the stack at 5000 K, held it at 3200 K for 4.5 ps, cooled it to 1400 K in 9 ps and then to 100 K, and relaxed it. r²SCAN at 500 eV (PAW, Γ point, dipole correction) then relaxed it for up to 12 steps, towards 0.12 eV/Å. Atoms tagged 0 stayed where the potentials put them, and those tagged 2 moved as one body. The undoped stacks' and crystalline oxides' values were calculated beforehand in the DFT code, with the same PAW files. A threshold shift is the vacuum step of a blank, which is the same stack with a layer of HfO₂, less this stack's.", "check_against_measurements": "This method missed its check: for six elements, differences between mean shifts were 0.32 V off, where 0.25 was allowed and predicting no change gives 0.44. That supports a large change's direction, and not its size. The other quantities are unchecked. No measured shift was compared for Pb. Measured with Sr alone, in other stacks: the most negative of five caps of unknown dose (Kirsch et al., Applied Physics Letters, 2008), whose shifts were 0.25 to 0.6 V in size (Sivasubramani et al., VLSI Symposium 2007).", "limits": "There is no silicon channel, gate metal or fixed charge, and the layer was put at the interface by hand. The potentials have no explicit long-range electrostatics. PET-MAD's energies favour large dipoles more than r²SCAN's do, so it probably exaggerates differences between layers. The slab's free faces can set its gap. The melt's height is fixed by an assumed volume for each oxide, which the added thickness mostly repeats.", "note": "This is one small glass. Its step scatters from glass to glass by 0.6 to 1.2 V, depending on the layer, so only the mean of many is a prediction. A state's shares are as the DFT code divides it among the atoms, and another division would give other shares.", "zero_of_the_shifts": "The blank only adds HfO₂ to HfO₂, which should shift nothing, yet its vacuum step lies 0.26 ± 0.05 V from that of the stack with no layer, for an unknown cause. So the zero of these shifts is unsure by about that much, and those from the blank were mostly more negative than the measured ones.", "threshold_shift_of_all_cells_V": {"mean": -1.064, "standard_error": 0.081, "cells": 126, "mean_from_the_stack_with_no_layer": -0.791}, "r2SCAN": {"vacuum_step_hafnia_less_silica_eV": -0.082, "slab_gap_eV": 3.795, "highest_filled_state_shares": {"O": 0.79, "Si": 0.01, "Hf": 0.03, "Sr": 0.01, "Pb": 0.17}, "lowest_empty_state_shares": {"O": 0.46, "Si": 0.02, "Hf": 0.06, "Sr": 0.05, "Pb": 0.42}, "threshold_shift_V": -1.846, "largest_force_left_eV_per_angstrom": 0.082, "dopants": {"Pb": {"effective_coordination_number": 3.8, "oxygen_bond_angstrom": 2.356, "share_of_its_oxygens_on_Si": 0.36, "share_of_its_oxygens_on_Hf": 0.71}, "Sr": {"effective_coordination_number": 5.14, "oxygen_bond_angstrom": 2.506, "share_of_its_oxygens_on_Si": 0.24, "share_of_its_oxygens_on_Hf": 0.76}}, "Si_O_Si_bridges": 45, "oxygens_on_one_Si": 6, "O_O_bonds": 0}, "structure_from_the_learned_potentials": {"cell_angstrom": [10.5, 10.5, 29.0], "elements": "O O O O Si O O Si Si Si O O Si O O O O Si Si O O O O O Si Si O Si O O O O O Si Si Si O Si Si Si Si O O O O O O Si O O O O O O O O O O Si Si Si O O Si O O Si O O O Si O O O O O Hf O O Hf O O O O Hf O O O O O O O Hf O Hf O Hf O O Hf O O Hf Hf Hf Hf O Hf Hf O O Hf O O Hf O O O O O O Hf Hf O Hf O O O O O Hf Hf Hf O O Hf O Hf O O Hf O O O Sr Pb O Pb O O O Sr Pb O Sr Pb O O O Sr", "tags": "1011010000011000100100010110010101111111100011011001010111101110100100012111122221221221111122111222111211122112121221212111211212122222122112221111111111111111", "positions_angstrom": [[2.826, 7.129, 9.709], [8.428, 9.501, 7.253], [1.217, 2.482, 9.493], [0.673, 6.251, 12.85], [6.46, 1.243, 5.777], [7.446, 7.199, 12.146], [7.334, 5.438, 5.494], [0.918, 10.482, 6.291], [5.293, 10.36, 8.022], [8.407, 6.592, 5.952], [3.147, 2.494, 5.86], [7.359, 8.444, 14.535], [6.582, 8.097, 11.082], [2.041, 4.934, 5.83], [6.105, 4.55, 7.744], [6.341, 0.931, 7.369], [5.25, 0.122, 9.599], [0.314, 2.493, 8.104], [7.405, 8.448, 7.949], [1.944, 9.925, 9.945], [0.814, 1.424, 7.014], [8.409, 8.034, 5.122], [5.873, 8.886, 7.56], [4.703, 5.202, 9.938], [0.693, 5.272, 6.698], [5.199, 10.432, 12.57], [5.451, 1.412, 11.855], [3.574, 0.929, 5.905], [9.287, 2.164, 8.497], [5.313, 2.754, 9.539], [3.861, 0.274, 7.381], [3.72, 9.961, 12.064], [2.281, 0.068, 5.393], [0.614, 9.482, 9.107], [1.47, 5.267, 11.838], [0.981, 7.775, 13.47], [5.656, 6.454, 14.111], [1.276, 6.732, 9.397], [9.06, 1.309, 9.858], [7.144, 6.963, 13.776], [2.204, 10.084, 11.545], [7.872, 6.982, 7.444], [10.147, 10.115, 5.343], [5.003, 0.852, 5.107], [6.366, 9.508, 11.877], [0.274, 7.98, 9.583], [0.218, 3.897, 7.363], [5.896, 1.456, 10.296], [1.669, 1.103, 11.85], [9.927, 5.966, 5.927], [1.153, 6.205, 7.926], [5.083, 7.473, 10.977], [7.592, 0.254, 5.117], [10.162, 8.323, 14.212], [3.555, 4.084, 7.871], [7.501, 1.274, 10.193], [3.054, 5.746, 11.89], [8.118, 5.895, 14.577], [0.905, 2.344, 11.112], [6.264, 4.364, 6.112], [3.931, 6.408, 10.657], [9.847, 10.396, 9.591], [0.848, 5.528, 10.37], [4.898, 4.13, 8.784], [9.8, 2.02, 11.14], [6.743, 2.852, 5.662], [3.355, 4.049, 6.245], [1.287, 3.657, 12.003], [0.94, 9.397, 7.495], [4.732, 4.597, 5.557], [8.635, 9.6, 5.644], [7.321, 8.334, 9.625], [4.559, 9.608, 22.078], [7.639, 9.472, 17.686], [0.423, 2.542, 18.209], [8.244, 2.872, 18.034], [9.903, 4.302, 18.4], [7.328, 0.861, 23.837], [2.03, 9.606, 21.871], [0.788, 2.608, 23.46], [7.328, 7.864, 23.849], [0.796, 7.827, 19.55], [7.328, 4.356, 23.844], [4.884, 4.362, 23.886], [4.174, 0.96, 18.19], [4.884, 7.856, 23.889], [4.563, 2.61, 22.073], [8.434, 7.944, 20.273], [0.588, 0.612, 19.756], [8.566, 4.329, 20.23], [0.707, 4.333, 20.022], [5.035, 8.44, 16.572], [6.033, 2.608, 23.466], [9.806, 9.607, 22.08], [4.453, 4.258, 18.563], [3.603, 6.184, 18.172], [7.201, 2.744, 19.708], [4.886, 0.86, 23.889], [7.279, 6.116, 21.888], [6.031, 9.608, 23.469], [8.57, 5.872, 18.007], [3.274, 7.908, 20.221], [1.4, 2.728, 16.389], [0.783, 6.108, 23.462], [1.662, 2.437, 19.822], [1.745, 9.511, 19.834], [3.148, 0.914, 20.16], [3.445, 7.858, 22.357], [6.027, 6.109, 23.469], [10.153, 3.889, 16.206], [2.592, 3.796, 15.195], [8.692, 7.86, 22.371], [2.92, 2.805, 18.186], [7.278, 9.61, 21.884], [7.57, 6.165, 19.753], [4.562, 6.11, 22.069], [10.14, 4.362, 23.891], [0.908, 5.603, 17.866], [2.081, 7.861, 23.835], [7.979, 0.824, 20.022], [9.808, 6.112, 22.076], [1.855, 6.077, 19.599], [7.155, 9.446, 19.619], [5.25, 9.926, 19.143], [3.448, 4.359, 22.354], [5.675, 0.982, 16.81], [6.153, 4.708, 19.49], [2.034, 2.611, 21.871], [6.14, 7.496, 19.192], [2.081, 4.355, 23.829], [4.375, 8.129, 18.461], [3.45, 0.858, 22.355], [8.696, 4.36, 22.369], [10.141, 0.86, 23.889], [9.81, 2.612, 22.077], [0.786, 9.606, 23.461], [2.834, 9.648, 18.048], [8.698, 0.859, 22.366], [2.081, 0.856, 23.825], [5.27, 4.274, 16.636], [6.49, 9.898, 15.949], [2.032, 6.115, 21.876], [10.139, 7.856, 23.893], [7.283, 2.614, 21.882], [9.472, 0.622, 17.729], [8.826, 9.992, 13.555], [3.265, 4.434, 20.231], [2.249, 9.968, 15.593], [5.343, 2.375, 19.089], [3.202, 1.336, 16.292], [1.408, 8.895, 12.339], [3.655, 5.985, 15.289], [6.637, 6.316, 16.506], [0.591, 1.009, 15.837], [10.233, 6.327, 15.807], [4.527, 2.6, 15.039], [8.077, 0.58, 15.374], [2.0, 7.453, 14.66], [5.333, 10.491, 14.154], [7.931, 3.038, 15.675]]}, "structure_after_r2SCAN": {"cell_angstrom": [10.5, 10.5, 29.0], "elements": "O O O O Si O O Si Si Si O O Si O O O O Si Si O O O O O Si Si O Si O O O O O Si Si Si O Si Si Si Si O O O O O O Si O O O O O O O O O O Si Si Si O O Si O O Si O O O Si O O O O O Hf O O Hf O O O O Hf O O O O O O O Hf O Hf O Hf O O Hf O O Hf Hf Hf Hf O Hf Hf O O Hf O O Hf O O O O O O Hf Hf O Hf O O O O O Hf Hf Hf O O Hf O Hf O O Hf O O O Sr Pb O Pb O O O Sr Pb O Sr Pb O O O Sr", "tags": "1011010000011000100100010110010101111111100011011001010111101110100100012111122221221221111122111222111211122112121221212111211212122222122112221111111111111111", "positions_angstrom": [[2.861, 7.136, 9.662], [8.428, 9.501, 7.253], [1.224, 2.524, 9.481], [0.715, 6.334, 12.843], [6.46, 1.243, 5.777], [7.508, 7.238, 12.044], [7.334, 5.438, 5.494], [0.918, 10.482, 6.291], [5.293, 10.36, 8.022], [8.407, 6.592, 5.952], [3.147, 2.494, 5.86], [7.454, 8.557, 14.385], [6.603, 8.133, 11.039], [2.041, 4.934, 5.83], [6.105, 4.55, 7.744], [6.341, 0.931, 7.369], [5.26, 0.131, 9.59], [0.314, 2.493, 8.104], [7.405, 8.448, 7.949], [1.996, 10.004, 9.852], [0.814, 1.424, 7.014], [8.409, 8.034, 5.122], [5.873, 8.886, 7.56], [4.702, 5.186, 9.947], [0.693, 5.272, 6.698], [5.212, 10.475, 12.519], [5.475, 1.454, 11.819], [3.574, 0.929, 5.905], [9.287, 2.164, 8.497], [5.322, 2.747, 9.502], [3.861, 0.274, 7.381], [3.742, 10.01, 11.992], [2.281, 0.068, 5.393], [0.639, 9.506, 9.104], [1.503, 5.32, 11.861], [1.006, 7.905, 13.362], [5.714, 6.597, 14.008], [1.303, 6.748, 9.391], [9.078, 1.322, 9.865], [7.213, 7.064, 13.677], [2.241, 10.146, 11.455], [7.872, 6.982, 7.444], [10.147, 10.115, 5.343], [5.003, 0.852, 5.107], [6.363, 9.538, 11.824], [0.316, 8.006, 9.584], [0.218, 3.897, 7.363], [5.917, 1.465, 10.268], [1.696, 1.152, 11.798], [9.927, 5.966, 5.927], [1.153, 6.205, 7.926], [5.118, 7.496, 10.897], [7.592, 0.254, 5.117], [10.167, 8.48, 14.025], [3.555, 4.084, 7.871], [7.52, 1.271, 10.184], [3.085, 5.801, 11.88], [8.178, 5.976, 14.449], [0.918, 2.401, 11.102], [6.264, 4.364, 6.112], [3.956, 6.43, 10.634], [9.877, 10.417, 9.602], [0.888, 5.562, 10.384], [4.898, 4.13, 8.784], [9.81, 2.074, 11.13], [6.743, 2.852, 5.662], [3.355, 4.049, 6.245], [1.293, 3.706, 12.001], [0.94, 9.397, 7.495], [4.732, 4.597, 5.557], [8.635, 9.6, 5.644], [7.358, 8.384, 9.599], [4.699, 9.902, 21.825], [7.828, 9.718, 17.47], [0.571, 2.819, 17.962], [8.384, 3.167, 17.742], [10.062, 4.57, 18.173], [7.468, 1.155, 23.585], [2.17, 9.9, 21.619], [0.928, 2.902, 23.207], [7.468, 8.158, 23.597], [0.955, 8.123, 19.248], [7.468, 4.651, 23.591], [5.025, 4.656, 23.634], [4.338, 1.236, 17.951], [5.024, 8.15, 23.636], [4.704, 2.904, 21.82], [8.602, 8.235, 20.026], [0.737, 0.891, 19.507], [8.724, 4.609, 19.971], [0.85, 4.619, 19.786], [5.217, 8.616, 16.38], [6.173, 2.903, 23.214], [9.946, 9.901, 21.828], [4.591, 4.514, 18.365], [3.756, 6.458, 17.964], [7.361, 3.038, 19.434], [5.026, 1.154, 23.636], [7.419, 6.411, 21.636], [6.172, 9.902, 23.217], [8.765, 6.175, 17.779], [3.405, 8.194, 19.982], [1.577, 3.002, 16.153], [0.923, 6.403, 23.21], [1.809, 2.718, 19.582], [1.901, 9.803, 19.576], [3.292, 1.198, 19.91], [3.585, 8.152, 22.105], [6.168, 6.403, 23.217], [10.348, 4.17, 15.939], [2.742, 4.069, 14.923], [8.832, 8.154, 22.118], [3.06, 3.082, 17.952], [7.418, 9.904, 21.632], [7.743, 6.463, 19.515], [4.702, 6.404, 21.817], [10.28, 4.656, 23.638], [1.093, 5.852, 17.62], [2.221, 8.156, 23.583], [8.141, 1.121, 19.756], [9.948, 6.406, 21.824], [2.006, 6.37, 19.351], [7.314, 9.734, 19.397], [5.407, 10.202, 18.93], [3.588, 4.654, 22.102], [5.844, 1.179, 16.614], [6.332, 4.998, 19.19], [2.175, 2.905, 21.619], [6.293, 7.78, 19.005], [2.221, 4.649, 23.576], [4.544, 8.408, 18.265], [3.59, 1.153, 22.102], [8.836, 4.654, 22.117], [10.281, 1.154, 23.636], [9.951, 2.906, 21.824], [0.926, 9.9, 23.209], [3.013, 9.931, 17.792], [8.838, 1.154, 22.114], [2.221, 1.15, 23.573], [5.298, 4.508, 16.417], [6.638, 10.085, 15.777], [2.172, 6.409, 21.623], [10.279, 8.151, 23.641], [7.423, 2.908, 21.63], [9.617, 0.909, 17.482], [8.852, 10.101, 13.283], [3.402, 4.712, 19.996], [2.453, 10.262, 15.338], [5.491, 2.655, 18.865], [3.382, 1.643, 16.048], [1.434, 8.933, 12.161], [3.694, 6.274, 15.234], [6.697, 6.455, 16.368], [0.762, 1.285, 15.6], [10.259, 6.643, 15.725], [4.693, 2.935, 14.794], [8.188, 0.759, 15.062], [2.021, 7.7, 14.565], [5.329, 10.548, 14.089], [8.222, 3.303, 15.296]]}, "run_times": ["melt and quench of 2 cells with the learned potential PET-MAD, 64 runs (160 atoms): 3,573 to 6,079 s each on 4 vCPUs (AMD EPYC, Intel Xeon).", "r²SCAN relaxation, 128 runs (160 atoms): 104 to 586 s each on 16 vCPUs (AMD EPYC, Intel Xeon).", "HSE06 single point, 4 runs (160 atoms): 405 to 635 s each on 16 vCPUs (AMD EPYC)."]}